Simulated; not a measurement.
{"formula": "BaCu2RhF8", "space_group": "C2/m", "property": "relaxed structure and formation energy", "method": {"name": "r²SCAN", "program": "dft", "known_error": "On oxides and halides in our tests, it missed measured formation enthalpies by 0.07 eV per atom and volumes by 1% on average. Its competing phases and elements may have used any of our builds. Put on one zero, their energies agreed within 0.13 meV per atom in nine of ten, but about one magnetic run in fifty ended in another state."}, "notes": ["A learned potential took the relaxation's first steps, and DFT finished it. No distortion of lower symmetry was looked for, except any that an order of spins or orbitals brings, so the crystal may be unstable against one.", "The hull is built from a list of measured and predicted phases of these elements, in the same method. Most of those were relaxed by a learned potential and then loosely by DFT, which in a few left the potential's cell as it was.", "In our tests the cohesive energies of 22 transition metals missed by 0.4 eV per atom on average, and a compound carries its elements' errors in proportion.", "The states at the Fermi level are averaged over about 0.1 eV.", "A label such as F1 counts that element's sites, in the structure's order.", "The formation energy is relative to bcc Ba, fcc Cu, fcc Rh and F₂ molecules.", "Our list of phases has no other structure of this formula, so none was compared.", "Without a U, r²SCAN can turn an insulating oxide or halide with moments into a metal.", "r²SCAN can give a metal moments that are too large, or that the real one lacks, and can choose the wrong order."], "caution": "Some of these results are doubtful; see the notes after them.", "values": {"formation_energy_eV_per_atom": -2.251, "energy_above_hull_meV_per_atom": 153, "cohesive_energy_eV_per_atom": 4.11, "band_gap_eV": 0.0, "states_at_fermi_level_per_eV_per_atom": 0.51, "unenhanced_sommerfeld_coefficient_mJ_per_K2_per_mol_of_atoms": 1.2, "density_g_per_cm3": 4.99, "volume_Å3_per_atom": 14.39, "magnetic_order": "ferromagnetic", "kind_of_order_is_decided_in_this_method": false, "net_moment_μB_per_formula_unit": 1.0, "dimensions_of_bonding": 3, "is_polar": false, "nearest_neighbours_Å": {"Cu–F": 1.88, "Rh–F": 1.98, "Ba–F": 2.68}, "neighbours": {"Ba": "10 F (2 at 2.68, 4 at 2.74 and 4 at 3.11 Å)", "Cu": "4 F (2 at 1.88 and 2 at 2.10 Å) [CuF₄, with angles of 87, 95, 101 and 157°]", "Rh": "6 F (2 at 1.98 and 4 at 1.99 Å) [RhF₆ octahedron, angles 80 to 100°]", "F1": "1 Cu at 1.88 Å and 1 Rh at 1.98 Å (Cu–F–Rh 102°)", "F2": "1 Cu at 1.88 Å and 3 Ba (1 at 2.68 and 2 at 3.11 Å)", "F3": "1 Rh at 1.99 Å, 1 Cu at 2.10 Å (Rh–F–Cu 117°) and 1 Ba at 2.74 Å"}, "shortest_distances_of_other_pairs_Å": {"Cu–Rh": 2.99, "Ba–Cu": 3.65, "Ba–Rh": 3.93}, "lowest_mixture_of_other_formulas": [{"formula": "BaRhF5", "space_group": "P2_12_12_1", "share_of_atoms": 0.389, "formation_energy_eV_per_atom": -2.91, "structure_is_by_analogy": true}, {"formula": "CuF2", "space_group": "P2_1/c", "share_of_atoms": 0.292, "formation_energy_eV_per_atom": -1.833, "structure_is_from": "the Materials Project"}, {"formula": "Ba2Cu5F14", "space_group": "C2/c", "share_of_atoms": 0.292, "formation_energy_eV_per_atom": -2.527, "structure_is_from": "the Materials Project"}, {"formula": "Rh", "share_of_atoms": 0.028}], "energy_above_that_mixture_meV_per_atom": 153}, "structure": {"cell": {"a": 8.053, "b": 5.472, "c": 7.858, "beta": 93.84}, "sites": [["Ba", "2a", 0, 0, 0], ["Cu", "4i", 0.3289, 0, 0.7016], ["Rh", "2c", 0, 0, 0.5], ["F", "4i", 0.2424, 0, 0.4731], ["F", "4i", 0.3233, 0, 0.9399], ["F", "8j", 0.0174, 0.235, 0.6939]], "relaxed_in": "r²SCAN", "before_relaxation": {"source": "a calculated one from the Alexandria database", "space_group": "C2/m", "cell": {"a": 8.191, "b": 5.731, "c": 7.932, "beta": 92.79}, "sites": [["Ba", "2a", 0, 0, 0], ["Cu", "4i", 0.3338, 0, 0.7054], ["Rh", "2c", 0, 0, 0.5], ["F", "4i", 0.2433, 0, 0.4798], ["F", "4i", 0.3199, 0, 0.9437], ["F", "8j", 0.0085, 0.2296, 0.6942]]}}, "notes_on_the_results": {"notes": ["In a separate calculation of its elastic constants at 0 K, a strain lowered the structure's energy, so it came out mechanically unstable. These values are for it undistorted.", "Through its 10 F, Ba shares edges with 6 Ba, 4 Cu and 2 Rh, and corners with 2 Cu. Through its 4 F, Cu shares edges with 2 Ba, and corners with 1 Ba and 3 Rh. Through its 6 F, Rh shares edges with 2 Ba, and corners with 6 Cu.", "The magnetic order is undecided, since the lowest states are too close to rank with confidence.", "Its Fermi level lies about 0.4 eV above a gap of about 0.3 eV, with 1 electron between them for every 12 atoms, and about 0.2 eV below a gap of about 1.0 eV, with 1 hole between them for every 12 atoms."]}, "run_times": {"relaxation_and_ground_state": ["The learned potential PET-MAD, first guess at the structure, which DFT may not use (12 atoms): 15 s on 4 vCPUs (AMD EPYC).", "r²SCAN single point, 2 runs (12 atoms): 14 s (144 k-points, light settings) and 19 s (63 k-points, spin-polarised) on 4 vCPUs (AMD EPYC).", "r²SCAN single point, 18 runs (spin-polarised): from 8 s (12 atoms, 144 k-points, light settings) to 67 s (24 atoms, 288 k-points) on 16 vCPUs (AMD EPYC), summing to 5.2 min.", "r²SCAN relaxation (12 atoms, 240 k-points, spin-polarised, 8 steps): 27 s on 16 vCPUs (AMD EPYC).", "r²SCAN single point with band energies, 2 runs (12 atoms, 576 k-points, spin-polarised): 31 s (bands at 13 k-points) and 37 s (bands at 316 k-points) on 16 vCPUs (AMD EPYC).", "Together these used 1.8 vCPU-hours."]}}